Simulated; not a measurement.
{"formula": "Ba2OsO5(OH)", "space_group": "Cm", "property": "magnetic ground state among collinear orders", "method": {"name": "r²SCAN", "program": "dft", "known_error": "On insulators without a U in our tests, it told rightly whether a magnet has a net moment or is an antiferromagnet in 124 of 135, missed measured ordered moments by 0.4 μB on average, and gave an order to 9 of 22 that really have none. Its competing phases and elements may have used any of our builds. Put on one zero, their energies agreed within 0.13 meV per atom in nine of ten, but about one magnetic run in fifty ended in another state."}, "notes": ["The moments are spins alone, and a site's is that within a sphere whose radius is about 0.4 of its atom's shortest bond. That holds only a third to three quarters of a 4d or 5d ion's spin.", "A label such as O4 counts that element's sites, in the structure's order.", "The values with spin–orbit coupling rest on a further run, with no atom moved and the spins started along c. All the others leave it out.", "The magnetic orders were compared without spin–orbit coupling, which is strong on Os, and can change which is lowest."], "caution": "Some of these results are doubtful; see the notes after them.", "structure": {"cell": {"a": 8.005, "b": 9.055, "c": 5.479, "beta": 133.03}, "sites": [["Ba", "4b", 0, 0.2367, 0], ["Os", "2a", 0.5013, 0, 0.5041], ["O", "2a", 0.1829, 0, 0.3986], ["O", "2a", 0.2842, 0, 0.0513], ["O", "2a", 0.6197, 0, 0.9236], ["O", "2a", 0.7565, 0, 0.5733], ["O", "4b", 0.4972, 0.2108, 0.5021], ["H", "2a", 0.1889, 0, 0.5813]], "relaxed_in": "r²SCAN", "starting_structure": "a calculated one from the Alexandria database"}, "values": {"magnetic_order": "antiferromagnetic", "kind_of_order_is_decided_in_this_method": true, "net_moment_μB_per_formula_unit": 0.0, "site_moments_μB": {"Os": [0.35, -0.35], "O4": [0.11, -0.11], "O5": [0.11, -0.11]}, "with_spin_orbit": {"sizes_of_spin_moments_μB": {"Os": 0.33}}, "without_it_on_the_same_k_points": {"sizes_of_spin_moments_μB": {"Os": 0.35}}, "list_of_orders": [{"order": "the ground state's order (spins opposed in all of the Os–Os pairs at 5.48 Å, all at 5.85 Å and half at 6.05 Å)", "energy_meV_per_magnetic_atom": -7.4}, {"order": "spins opposed in none of the Os–Os pairs at 5.48 Å, all at 5.85 Å and half at 6.05 Å", "energy_meV_per_magnetic_atom": -6.0}, {"order": "spins opposed in none of the Os–Os pairs at 5.48 Å, none at 5.85 Å and all at 6.05 Å", "energy_meV_per_magnetic_atom": -4.8}, {"order": "spins opposed in all of the Os–Os pairs at 5.48 Å, none at 5.85 Å and half at 6.05 Å", "energy_meV_per_magnetic_atom": -3.1}, {"order": "parallel spins", "energy_meV_per_magnetic_atom": 0}]}, "ground_state": {"method": "r²SCAN", "program": "dft", "energy_above_hull_meV_per_atom": 0}, "notes_on_the_results": {"notes": ["By their coarse meshes of k-points, the list's energies can be several meV off.", "Spins are opposed in all of the Os–Os pairs at 5.48 Å and in all at 5.85 Å.", "This is the lowest state found from seven collinear starts. The list's distances and energies, per Os, are from rougher runs with fewer k-points, on the structure relaxed from parallel spins. With the full k-points, and relaxed only where that promised a gain, this state lies 7.4 meV per Os below parallel spins. Relaxing this order promised next to no gain, so its structure is the one to which the parallel start relaxed. The list leaves out the state without moments, which lies at +198.", "Without a U, the gap in r²SCAN of a compound with moments on an open d shell can be several times too narrow."]}}